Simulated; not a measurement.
{"series": "AlCpI2* (Cp is cyclopentadienyl, C5H5), on the clean faces of conductors", "what_changes": "the face", "about": "These values are gathered from the members' own records, and the series may have further members that aren't given here. A pair of members is compared in the methods that have both. The methods disagree on it if two put it in opposite orders, each by more than any stated margin, and it's otherwise too close to tell if one is within that margin. Signs are counted likewise. A percentage is null where the mean size is within the margin. Agreement between methods doesn't show that they're right.", "quantities": [{"quantity": "the energy of AlCpI2(g) → AlCpI2*, in eV", "methods_and_checks": ["Plane-wave PAW DFT. rev-vdW-DF2 made the structures and vibrations, from starts that learned potentials proposed, and r²SCAN+rVV10, optB88-vdW and RPBE are single points on those structures. optB88-vdW is close kin to rev-vdW-DF2, so their agreement shows little, and RPBE has no dispersion, so it binds large fragments too weakly. A star marks what is adsorbed. Each fragment is alone in its cell on a clean face, where a film that grows is crowded and rough. Energies are electronic, with no zero-point energy unless they say so. Against 9 binding energies of H, O and small molecules on Ru, Rh and Ir, derived from measurements, the mean absolute error was 0.33 eV (29% of the mean size) in rev-vdW-DF2, 0.49 (43%) in r²SCAN+rVV10, 0.33 (29%) in optB88-vdW and 0.29 (25%) in RPBE. In rev-vdW-DF2, all of them were too strong. RPBE's error is mostly that of NH₃ and two alkanes, which it binds too weakly or not at all. In rev-vdW-DF2, 7 differences between them of over 0.2 eV (0.61 on average) were 25% off, and 100% had the right sign. So rev-vdW-DF2 missed our pass mark (0.2 eV and 25%, with differences under 50% off and 85% right in sign). Trends between faces are barely tested. No measured case had a halogen, a precursor or a large ligand, or was on Mo or a compound. In all 26 whole reactions that were checked against tabulated enthalpies (of metal halides, carbonyls and RuO₄), all four methods put the way from the gaseous precursor to the film too far uphill, by a mean 1.6 to 1.9 eV a molecule (47% to 57% of the mean size). Their spread doesn't show this error, and how it's shared among the steps is unknown."], "members": [{"member": "Al₃Sc(111)", "rev-vdW-DF2": -2.46, "r²SCAN+rVV10": -2.38, "optB88-vdW": -2.54, "RPBE": -0.89}, {"member": "Al₃Ta(110)", "rev-vdW-DF2": -2.61, "r²SCAN+rVV10": -2.58, "optB88-vdW": -2.59, "RPBE": -1.15}, {"member": "Al₃Ti(110)", "note": "In DFT 1 of its 3 starts didn't stay whole, and the lowest of those became AlCpI* + I*, so this minimum may be a high and short-lived one, whose energy is no guide to how strongly the face binds it.", "rev-vdW-DF2": -2.42, "r²SCAN+rVV10": -2.36, "optB88-vdW": -2.41, "RPBE": -1.0}, {"member": "CoAl(110)", "note": "It is 0.42 eV higher in rev-vdW-DF2 in the lowest pose found with no bond past the usual limit. It has a ring that lies on the slab, and holds its Al by only one carbon, so it's well on the way to splitting. ", "rev-vdW-DF2": -4.19, "r²SCAN+rVV10": -4.72, "optB88-vdW": -3.92, "RPBE": -2.05}, {"member": "D0₂₃-ZrAl₃(110)", "note": "In DFT 1 of its 3 starts didn't stay whole, and the lowest of those became AlCpI* + I*, so this minimum may be a high and short-lived one, whose energy is no guide to how strongly the face binds it.", "rev-vdW-DF2": -2.48, "r²SCAN+rVV10": -2.43, "optB88-vdW": -2.47, "RPBE": -1.09}, {"member": "IrAl(110)", "note": "It has a ring that lies on the slab, and holds its Al by only one carbon, so it's well on the way to splitting. In DFT 1 of its 3 starts didn't stay whole, and the lowest of those became AlCpI* + I*, so this minimum may be a high and short-lived one, whose energy is no guide to how strongly the face binds it.", "rev-vdW-DF2": -3.65, "r²SCAN+rVV10": -4.1, "optB88-vdW": -3.42, "RPBE": -1.67}, {"member": "NiAl(100)", "note": "It has a ring that lies on the slab, and holds its Al by only one carbon, so it's well on the way to splitting.", "rev-vdW-DF2": -3.48, "r²SCAN+rVV10": -3.48, "optB88-vdW": -3.63, "RPBE": -1.78}, {"member": "NiAl(110)", "note": "In DFT 4 of its 6 starts didn't stay whole, and the lowest of those became Al(Cp)* + 2 I*, so this minimum may be a high and short-lived one, whose energy is no guide to how strongly the face binds it.", "rev-vdW-DF2": -1.92, "r²SCAN+rVV10": -1.97, "optB88-vdW": -1.99, "RPBE": -0.33}, {"member": "Ni₂Al₃(10-11)", "note": "It has a ring that lies on the slab, and holds its Al by only one carbon, so it's well on the way to splitting. In DFT 1 of its 5 starts didn't stay whole, and the lowest of those became AlCpI* + I*, so this minimum may be a high and short-lived one, whose energy is no guide to how strongly the face binds it.", "rev-vdW-DF2": -2.82, "r²SCAN+rVV10": -2.79, "optB88-vdW": -2.91, "RPBE": -1.32}, {"member": "RhAl(110)", "note": "It has a ring that lies on the slab, and holds its Al by only one carbon, so it's well on the way to splitting. In DFT 4 of its 6 starts didn't stay whole, and the lowest of those became Al(Cp)* + 2 I*, so this minimum may be a high and short-lived one, whose energy is no guide to how strongly the face binds it.", "rev-vdW-DF2": -3.17, "r²SCAN+rVV10": -3.5, "optB88-vdW": -2.97, "RPBE": -0.98}, {"member": "γ-TiAl(110)", "note": "In DFT 2 of its 6 starts didn't stay whole, and the lowest of those became AlCpI* + I*, so this minimum may be a high and short-lived one, whose energy is no guide to how strongly the face binds it.", "rev-vdW-DF2": -1.92, "r²SCAN+rVV10": -1.88, "optB88-vdW": -1.94, "RPBE": -0.57}, {"member": "η₂-CuAl(001)", "note": "It has a ring that lies on the slab, and holds its Al by only one carbon, so it's well on the way to splitting.", "rev-vdW-DF2": -2.68, "r²SCAN+rVV10": -2.62, "optB88-vdW": -2.85, "RPBE": -1.03}, {"member": "θ-CuAl₂(001)", "rev-vdW-DF2": -2.13, "r²SCAN+rVV10": -1.98, "optB88-vdW": -2.27, "RPBE": -1.04}, {"member": "θ-CuAl₂(101)", "rev-vdW-DF2": -1.96, "r²SCAN+rVV10": -2.1, "optB88-vdW": -2.02, "RPBE": -0.6}], "agreement": {"margin": 0.05, "all methods but RPBE": {"on_each_member's_sign": {"agree": 14, "disagree": 0}, "on_each_pair's_order": {"agree": 80, "disagree": 2, "too_close_to_tell": 9}}, "all methods": {"on_each_member's_sign": {"agree": 14, "disagree": 0}, "on_each_pair's_order": {"agree": 68, "disagree": 12, "too_close_to_tell": 11}}, "r²SCAN+rVV10 against rev-vdW-DF2": {"on_each_member's_sign": {"agree": 14, "disagree": 0}, "on_each_pair's_order": {"agree": 82, "disagree": 1, "too_close_to_tell": 8}, "mean_difference": -0.0714, "mean_absolute_difference_as_percent_of_the_mean_size": 5.3, "mean_absolute_difference_in_changes_between_members_as_percent_of_their_mean_size": 27.9}, "optB88-vdW against rev-vdW-DF2": {"on_each_member's_sign": {"agree": 14, "disagree": 0}, "on_each_pair's_order": {"agree": 84, "disagree": 1, "too_close_to_tell": 6}, "mean_difference": -0.00286, "mean_absolute_difference_as_percent_of_the_mean_size": 4.0, "mean_absolute_difference_in_changes_between_members_as_percent_of_their_mean_size": 20.0}, "RPBE against rev-vdW-DF2": {"on_each_member's_sign": {"agree": 14, "disagree": 0}, "on_each_pair's_order": {"agree": 72, "disagree": 8, "too_close_to_tell": 11}, "mean_difference": 1.6, "mean_absolute_difference_as_percent_of_the_mean_size": 59.1, "mean_absolute_difference_in_changes_between_members_as_percent_of_their_mean_size": 44.8}}}]}